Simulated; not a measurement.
{"material": "Fd-3m LaMg₂(111) on Pnma MoGe₂(001)", "family": "joints between two conductors", "design": {"substrate": "MoGe2", "film": "LaMg2", "fit": 1}, "method": "One abrupt interface between two stoichiometric slabs in vacuum, at 0 K, with the film strained to the substrate. Indices are on the axes of each space group's standard setting. Each crystal was relaxed beforehand in r²SCAN+rVV10 in VASP. The learned potential PET-MAD ranked its faces and endings, and with D3 chose the arrangement, and but for magnetic metals and some other magnets set the film's thinning and inner displacements and each slab's far face, which DFT holds as they are. r²SCAN+rVV10 in our DFT code (PAW, 480 eV, dipole correction) relaxed up to 6 Å on each side of the interface, and the same atoms of each slab alone, for up to three pairs of endings. The values are those of the pair with the highest work of separation less the cost of its two cuts, which is the potential's less what the bare slabs gain in DFT.", "check_against_measurements": {"summary": "The works were compared with published values for 30 pairs. The 6 pairs of solid elements, whose values rest on estimated surface energies, were 0.27 J/m² off (root mean square), but the 24 of a metal on a carbide, nitride or boride, mostly measured as liquid drops and then raised by 28% (the median by which the solid metals' calculated surface energies exceed their liquids' measured surface tensions), were 1.3 J/m² too high on average, and their differences hardly beat predicting none (1.15 against 1.26 J/m²). The work functions of 41 faces, nearly all of elements, were 0.31 eV off, and 0.11 eV too low on average. Works between other compounds, and the distance, are unchecked. About a fifth of the library was added after this comparison: most of its magnets, ordered alloys and semimetals, every crystal of over 24 atoms, and those with Pr, Nd or a noble gas.", "properties": {"work of separation": {"bar": "missed, with an error in a change of 1.18 J/m², against a bar of 0.45 and 1.44 for predicting no change", "least_change_taken_as_resolved": "1.45 J/m²"}, "contact potential": {"bar": "missed, with an error in a change of 0.41 eV, against a bar of 0.30 and 0.82 for predicting no change", "least_change_taken_as_resolved": "0.45 eV"}}}, "warnings": ["Nothing tests how far the two crystals would react in time, or whether this interface could be grown. Other faces, endings or oxygen contents can give very different values."], "substrate": {"formula": "MoGe2", "space_group": "Pnma", "lattice_lengths_A": [6.334, 3.451, 8.56], "face": "(001)", "cells_in_the_ending": 1, "outer_planes_before_relaxing": "Ge, Ge at 0.7 Å, Ge at 1.5 Å, Mo at 1.8 Å", "on_the_relaxed_bare_face": "each element's outermost atom lies at a depth of 0.0 Å for Ge and 2.2 Å for Mo", "bare_work_function_eV": 5.32}, "film": {"formula": "LaMg2", "space_group": "Fd-3m", "lattice_lengths_A": [8.759, 8.759, 8.759], "face": "(111)", "cells_in_the_ending": 1, "outer_planes_before_relaxing": "La, Mg at 0.6 Å, La at 1.3 Å", "on_the_relaxed_bare_face": "each element's outermost atom lies at a depth of 0.0 Å for La and 0.4 Å for Mg", "note": "The lattice lengths are the unstrained crystal's, and the bare levels the strained film's.", "bare_work_function_eV": 3.12}, "fit": "2 cells of LaMg₂(111) on 3 of MoGe₂(001), with [10-1] along [100], in 65.6 Å² and 90 atoms; the film is strained by +2.3% and −3.5% in the plane and +0.6% along its normal", "values": {"work_of_separation_J_per_m2": 2.81, "shortest_distance_across_A": 2.72, "contact_potential_eV": -2.2}, "standard_errors": {"work_of_separation_J_per_m2": 0.01, "contact_potential_eV": 0.52, "shortest_distance_across_A": 0.1}, "definitions": {"work_of_separation_J_per_m2": "The energy to part the interface into two relaxed slabs, with the film still strained.", "shortest_distance_across_A": "The shortest distance between an atom of the substrate and one of the film.", "contact_potential_eV": "The film's work function less the substrate's, on the bare faces that join.", "standard_errors": "Rough allowances for tied endings, a field in a slab, charge in r²SCAN's bands or a semimetal's gap on the k-mesh. They aren't statistical, and leave out the method's own error."}, "search": ["the learned potential PET-MAD, with D3's dispersion, relaxed 32 placings of 4 pairs of endings, and has a work of separation of 2.86 J/m² for this one", "MoGe₂ ends, before relaxing and in one cell of its face, in Ge, Ge at 0.7 Å, Ge at 1.5 Å, Mo at 1.8 Å", "LaMg₂ ends, before relaxing and in one cell of its face, in La, Mg at 0.6 Å, La at 1.3 Å"], "other_endings": ["in the same DFT with MoGe₂ ending in Ge, Mo at 0.3 Å, Mo at 1.7 Å, Ge at 2.0 Å, which ranks 0.09 J/m² behind: contact potential −1.15 eV and work of separation 2.83 J/m², with a bare work function of 4.27 eV for MoGe₂ and La–Mo nearest across (its joined cell's furthest atom, of Mg, moved 1.08 Å)", "in the same DFT with MoGe₂ ending in Ge, Mo at 0.3 Å, Mo at 1.7 Å, Ge at 2.0 Å and LaMg₂ ending in Mg₃, La at 1.9 Å, Mg at 2.5 Å, which ranks 0.46 J/m² behind: contact potential −0.43 eV and work of separation 2.45 J/m², with a bare work function of 4.27 eV for MoGe₂, a bare work function of 3.85 eV for LaMg₂ and Mg–Ge nearest across (its joined cell's furthest atom, of Mg, moved 1.20 Å)", "another pair of endings ties with the first, in this ranking or in the potential's alone, so its values could have come first"], "bonding": "shortest distance across 2.72 Å (Mg–Ge, the film's atom first); contacts within 1.17 times their covalent radii and 0.7 Å of both atoms' shortest: Mg–Ge 4.6 per nm² at 2.72–2.84 Å, La–Ge 21.3 per nm² at 2.83–3.37 Å", "structure": {"cell_A": [[0.0, 6.334, 0.0], [-10.354, 0.0, 0.0], [0.0, 0.0, 40.32]], "symbols": "Ge Mo Mo Ge Ge Ge Ge Mo Mo Ge Ge Ge Ge Mo Mo Ge Ge Ge Ge Mo Mo Ge Ge Ge Ge Mo Mo Ge Ge Ge Ge Mo Mo Ge Ge Ge Ge Mo Mo Ge Ge Ge Ge Mo Mo Ge Ge Ge Ge Mo Mo Ge Ge Ge Mg Mg Mg La Mg La Mg Mg Mg La Mg La Mg Mg Mg La Mg La Mg Mg Mg La Mg La Mg Mg Mg La Mg La Mg Mg Mg La Mg La", "substrate_atoms": 54, "positions_from_the_learned_potential_A": [[-6.04, 2.79, 6.94], [-4.31, 4.57, 7.11], [-4.31, 1.64, 8.47], [-6.04, 6.03, 8.3], [-4.31, 4.16, 9.57], [-6.04, 2.37, 10.29], [-4.31, 0.43, 11.01], [-6.04, 4.76, 11.45], [-6.04, 1.58, 12.76], [-4.31, 3.57, 13.11], [-6.03, 5.49, 13.89], [-4.31, 0.88, 14.61], [-6.05, 2.77, 15.38], [-4.32, 4.76, 15.73], [-4.32, 1.66, 17.08], [-6.02, 5.97, 17.33], [-4.37, 4.08, 18.29], [-6.21, 1.77, 18.9], [-2.59, 2.79, 6.94], [-0.86, 4.57, 7.11], [-0.86, 1.64, 8.47], [-2.59, 6.03, 8.3], [-0.86, 4.16, 9.57], [-2.59, 2.37, 10.29], [-0.86, 0.43, 11.01], [-2.59, 4.76, 11.45], [-2.59, 1.58, 12.76], [-0.86, 3.57, 13.11], [-2.6, 5.49, 13.9], [-0.86, 0.87, 14.58], [-2.59, 2.76, 15.4], [-0.88, 4.76, 15.73], [-0.8, 1.64, 17.03], [-2.6, 5.98, 17.25], [-0.96, 4.06, 18.35], [-2.45, 1.54, 18.95], [-9.49, 2.79, 6.94], [-7.76, 4.57, 7.11], [-7.77, 1.64, 8.47], [-9.49, 6.03, 8.3], [-7.76, 4.16, 9.57], [-9.49, 2.37, 10.29], [-7.77, 0.43, 11.01], [-9.49, 4.76, 11.45], [-9.49, 1.58, 12.76], [-7.77, 3.57, 13.11], [-9.49, 5.49, 13.89], [-7.76, 0.86, 14.56], [-9.48, 2.81, 15.33], [-7.74, 4.77, 15.71], [-7.83, 1.63, 17.01], [-9.49, 5.97, 17.15], [-7.62, 4.08, 18.32], [-9.46, 2.42, 18.88], [-1.77, 4.15, 33.38], [-1.76, 1.01, 33.37], [-4.35, 5.75, 33.36], [-4.38, 2.58, 31.56], [-0.88, 2.58, 30.91], [-2.56, 5.75, 30.36], [-0.0, 1.0, 28.43], [-0.0, 4.17, 28.42], [-2.6, 2.58, 28.42], [-2.63, 5.75, 26.5], [-4.32, 2.59, 25.88], [-0.78, 2.58, 25.27], [-3.39, 0.93, 23.5], [-3.38, 4.24, 23.47], [-0.82, 5.75, 23.24], [-0.86, 2.58, 21.33], [-2.53, 5.54, 20.5], [-4.31, 2.58, 20.86], [-6.95, 0.98, 33.38], [-6.94, 4.18, 33.37], [-9.53, 2.59, 33.36], [-9.56, 5.75, 31.56], [-6.06, 5.75, 30.91], [-7.73, 2.59, 30.36], [-5.18, 4.17, 28.43], [-5.18, 1.0, 28.42], [-7.77, 5.75, 28.42], [-7.81, 2.58, 26.5], [-9.5, 5.76, 25.88], [-5.98, 5.76, 25.25], [-8.59, 4.21, 23.33], [-8.59, 0.98, 23.33], [-6.1, 2.6, 23.54], [-5.93, 5.54, 20.75], [-7.75, 2.64, 20.95], [-9.42, 5.92, 20.07]], "relaxed_positions_A": [[-6.04, 2.79, 6.94], [-4.31, 4.57, 7.11], [-4.31, 1.64, 8.47], [-6.04, 6.03, 8.3], [-4.31, 4.16, 9.57], [-6.04, 2.37, 10.29], [-4.31, 0.43, 11.01], [-6.04, 4.76, 11.45], [-6.04, 1.58, 12.76], [-4.31, 3.57, 13.11], [-6.03, 5.48, 13.89], [-4.32, 0.86, 14.59], [-6.05, 2.75, 15.35], [-4.31, 4.72, 15.72], [-4.33, 1.63, 17.09], [-6.04, 5.96, 17.3], [-4.35, 4.11, 18.26], [-6.2, 2.01, 18.88], [-2.59, 2.79, 6.94], [-0.86, 4.57, 7.11], [-0.86, 1.64, 8.47], [-2.59, 6.03, 8.3], [-0.86, 4.16, 9.57], [-2.59, 2.37, 10.29], [-0.86, 0.43, 11.01], [-2.59, 4.76, 11.45], [-2.59, 1.58, 12.76], [-0.86, 3.57, 13.11], [-2.59, 5.48, 13.89], [-0.86, 0.86, 14.57], [-2.6, 2.75, 15.36], [-0.88, 4.72, 15.71], [-0.82, 1.64, 17.03], [-2.59, 5.99, 17.19], [-0.93, 4.07, 18.32], [-2.46, 1.6, 18.93], [-9.49, 2.79, 6.94], [-7.76, 4.57, 7.11], [-7.77, 1.64, 8.47], [-9.49, 6.03, 8.3], [-7.76, 4.16, 9.57], [-9.49, 2.37, 10.29], [-7.77, 0.43, 11.01], [-9.49, 4.76, 11.45], [-9.49, 1.58, 12.76], [-7.77, 3.57, 13.11], [-9.5, 5.47, 13.88], [-7.76, 0.84, 14.56], [-9.48, 2.78, 15.32], [-7.75, 4.73, 15.68], [-7.81, 1.62, 17.03], [-9.5, 5.97, 17.18], [-7.73, 4.14, 18.25], [-9.46, 2.33, 18.9], [-1.74, 4.2, 33.5], [-1.73, 1.06, 33.5], [-4.32, 5.8, 33.49], [-4.35, 2.63, 31.69], [-0.85, 2.63, 31.03], [-2.53, 5.8, 30.48], [0.03, 1.05, 28.55], [0.03, 4.22, 28.54], [-2.57, 2.63, 28.54], [-2.6, 5.8, 26.62], [-4.29, 2.64, 26.0], [-0.79, 2.62, 25.34], [-3.38, 0.99, 23.56], [-3.39, 4.29, 23.54], [-0.82, 5.78, 23.32], [-0.81, 2.61, 21.36], [-2.52, 5.6, 20.56], [-4.28, 2.63, 20.86], [-6.92, 1.03, 33.5], [-6.91, 4.23, 33.5], [-9.5, 2.64, 33.49], [-9.53, 5.8, 31.69], [-6.03, 5.8, 31.03], [-7.7, 2.64, 30.48], [-5.15, 4.22, 28.55], [-5.15, 1.05, 28.54], [-7.74, 5.8, 28.54], [-7.78, 2.63, 26.62], [-9.47, 5.8, 26.0], [-5.97, 5.81, 25.34], [-8.57, 4.27, 23.4], [-8.58, 1.02, 23.41], [-6.06, 2.63, 23.63], [-5.95, 5.69, 20.59], [-7.74, 2.69, 21.01], [-9.42, 5.88, 20.15]], "largest_force_eV_per_A": 0.064}, "run_times": ["structure search with the learned potential PET-MAD and D3 (90 atoms): 186 s on 16 vCPUs (AMD EPYC).", "r²SCAN+rVV10 relaxation of a slab in our DFT code, 7 runs (36 to 90 atoms): 71 to 715 s each on 16 vCPUs (AMD EPYC, Intel Xeon).", "r²SCAN+rVV10 single point of a slab in our DFT code, 7 runs (36 to 90 atoms): 38 to 232 s each on 16 vCPUs (AMD EPYC)."]}